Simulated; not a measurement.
{"formula": "Sr2RhF7", "space_group": "P2_1/c", "property": "Bader charges", "method": {"name": "r²SCAN, with Bader's analysis of the density", "program": "our DFT code", "known_error": "In our tests on over 100 crystals, our DFT code's and VASP's mean charges of an element differed by 0.01 e in the median, and by about 0.3 e at most, in perchlorates, where our DFT code's match a calculation with all the electrons."}, "notes": ["Sites are numbered by element in the order of the structure's list, and are given only where an element's atoms differ by 0.05 e or more.", "A Bader charge is not an oxidation state: in a salt it's usually smaller, and in an alloy it also counts how the atoms share the space.", "Our own script averages the atoms' charges, and gives any maximum of the density on a bond between two like atoms of a non-metal or metalloid to those atoms.", "The remaining notes are on the crystal's structure and ground state.", "In our tests on compounds of Rh, Ir, Pd, Pt or Au with oxygen or a halogen, the gap in r²SCAN was typically 30 to 50% narrower than HSE06's, which may itself be too wide."], "values": {"mean_charges_e": {"Sr": 1.74, "Rh": 1.65, "F": -0.73}, "charges_of_unlike_sites_e": {"F1": -0.73, "F2": -0.83, "F3": -0.71, "F4": -0.71, "F5": -0.7, "F6": -0.72, "F7": -0.73}, "mean_basin_volumes_Å3": {"Sr": 16.2, "Rh": 11.9, "F": 13.5}}, "structure": {"cell": {"a": 5.513, "b": 11.676, "c": 8.63, "beta": 90.76}, "sites": [["Sr", "4e", 0.2259, 0.0595, 0.1542], ["Sr", "4e", 0.2328, 0.7078, 0.054], ["Rh", "4e", 0.3121, 0.1327, 0.6796], ["F", "4e", 0.0128, 0.227, 0.7132], ["F", "4e", 0.1043, 0.6054, 0.5114], ["F", "4e", 0.1334, 0.5149, 0.1762], ["F", "4e", 0.2367, 0.1642, 0.4585], ["F", "4e", 0.3851, 0.5543, 0.8734], ["F", "4e", 0.4189, 0.1017, 0.8966], ["F", "4e", 0.4864, 0.7243, 0.313]], "relaxed_in": "r²SCAN", "starting_structure": "a calculated one from the Materials Project"}, "ground_state": {"method": "r²SCAN", "program": "our DFT code", "energy_above_hull_meV_per_atom": 0, "magnetic_order": "none"}, "run_times": {"this_property": ["Our DFT code, r²SCAN single point with Bader charges (40 atoms, 84 k-points): 31 s on 16 vCPUs (AMD EPYC)."]}}